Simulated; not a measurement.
{"series": "Ions by the loss of Me-amd from Ir(Me-amd)L (L neutral), in the gas", "what_changes": "the ligand L", "about": "These values are gathered from the members' own records, and the series may have further members that aren't given here. A pair of members is compared in the methods that have both. The methods disagree on it if two put it in opposite orders, each by more than any stated margin, and it's otherwise too close to tell if one is within that margin. Signs are counted likewise. A percentage is null where the mean size is within the margin. Agreement between methods doesn't show that they're right.", "quantities": [{"quantity": "the threshold at 0 K of dissociative attachment, with the electron on what is lost, in eV", "methods_and_checks": ["A threshold is the least energy that an electron has to bring for the parts at rest, with no barrier or resonance calculated, and a negative one means that the step gives out energy. Single points in PySCF, in a triple-zeta basis with diffuse functions (quadruple zeta for CCSD(T)), on ωB97X-D3(BJ) structures, with a shared spin–orbit shift and, unless the value is vertical, zero-point energy. A member may never have been made. Each ion has the lowest form that any start reached. Other isomers weren't searched for, and may lie lower. Thresholds of attachment aren't checked against measurements."], "members": [{"member": "e⁻ + Ir(Me-amd)(cod) → Ir(cod) + Me-amd⁻ (L = cod, 1,5-cyclooctadiene)", "ωB97M-V": 3.15, "PBE0-D3(BJ)": 3.15, "r²SCAN-D4": 3.11, "B2GP-PLYP-D3(BJ)": 3.31}, {"member": "e⁻ + Ir(Me-amd)(C2H4) → Ir(C2H4) + Me-amd⁻ (L = C2H4, ethylene)", "ωB97M-V": 1.91, "PBE0-D3(BJ)": 2.03, "r²SCAN-D4": 2.01, "B2GP-PLYP-D3(BJ)": 2.04}, {"member": "e⁻ + Ir(Me-amd)(CO) → Ir(CO) + Me-amd⁻ (L = CO, carbonyl)", "ωB97M-V": 1.76, "PBE0-D3(BJ)": 1.93, "r²SCAN-D4": 1.92, "B2GP-PLYP-D3(BJ)": 2.0}], "agreement": {"margin": 0.05, "all methods": {"on_each_member's_sign": {"agree": 3, "disagree": 0}, "on_each_pair's_order": {"agree": 2, "disagree": 0, "too_close_to_tell": 1}}, "PBE0-D3(BJ) against ωB97M-V": {"on_each_member's_sign": {"agree": 3, "disagree": 0}, "on_each_pair's_order": {"agree": 3, "disagree": 0}, "mean_difference": 0.0967, "mean_absolute_difference_as_percent_of_the_mean_size": 4.3, "mean_absolute_difference_in_changes_between_members_as_percent_of_their_mean_size": 12.2}, "r²SCAN-D4 against ωB97M-V": {"on_each_member's_sign": {"agree": 3, "disagree": 0}, "on_each_pair's_order": {"agree": 3, "disagree": 0}, "mean_difference": 0.0733, "mean_absolute_difference_as_percent_of_the_mean_size": 4.4, "mean_absolute_difference_in_changes_between_members_as_percent_of_their_mean_size": 14.4}, "B2GP-PLYP-D3(BJ) against ωB97M-V": {"on_each_member's_sign": {"agree": 3, "disagree": 0}, "on_each_pair's_order": {"agree": 2, "disagree": 0, "too_close_to_tell": 1}, "mean_difference": 0.177, "mean_absolute_difference_as_percent_of_the_mean_size": 7.8, "mean_absolute_difference_in_changes_between_members_as_percent_of_their_mean_size": 7.9}}}, {"quantity": "the threshold at 0 K of dissociative ionisation, in eV", "methods_and_checks": ["A threshold is the least energy that an electron has to bring for the parts at rest, with no barrier or resonance calculated, and a negative one means that the step gives out energy. Single points in PySCF, in a triple-zeta basis with diffuse functions (quadruple zeta for CCSD(T)), on ωB97X-D3(BJ) structures, with a shared spin–orbit shift and, unless the value is vertical, zero-point energy. A member may never have been made. Each ion has the lowest form that any start reached. Other isomers weren't searched for, and may lie lower. The check that follows covers only the members that are marked as within it. On 16 measured thresholds of dissociative ionisation (of halomethanes, three hydrides and three carbonyls), ωB97M-V is off by a mean of 0.25 eV (2.1%), which passes the limit of 3% that was set beforehand, as do its trends."], "members": [{"member": "e⁻ + Ir(Me-amd)(cod) → Ir(cod)⁺ + Me-amd + 2 e⁻ (L = cod, 1,5-cyclooctadiene)", "ωB97M-V": 10.67, "PBE0-D3(BJ)": 10.52, "r²SCAN-D4": 10.49, "B2GP-PLYP-D3(BJ)": 10.87}, {"member": "e⁻ + Ir(Me-amd)(C2H4) → Ir(C2H4)⁺ + Me-amd + 2 e⁻ (L = C2H4, ethylene)", "ωB97M-V": 11.04, "PBE0-D3(BJ)": 11.07, "r²SCAN-D4": 11.13, "B2GP-PLYP-D3(BJ)": 11.47}, {"member": "e⁻ + Ir(Me-amd)(CO) → Ir(CO)⁺ + Me-amd + 2 e⁻ (L = CO, carbonyl)", "ωB97M-V": 11.85, "PBE0-D3(BJ)": 12.07, "r²SCAN-D4": 12.22, "B2GP-PLYP-D3(BJ)": 12.53}], "agreement": {"margin": 0.05, "all methods": {"on_each_member's_sign": {"agree": 3, "disagree": 0}, "on_each_pair's_order": {"agree": 3, "disagree": 0}}, "PBE0-D3(BJ) against ωB97M-V": {"on_each_member's_sign": {"agree": 3, "disagree": 0}, "on_each_pair's_order": {"agree": 3, "disagree": 0}, "mean_difference": 0.0333, "mean_absolute_difference_as_percent_of_the_mean_size": 1.2, "mean_absolute_difference_in_changes_between_members_as_percent_of_their_mean_size": 31.4}, "r²SCAN-D4 against ωB97M-V": {"on_each_member's_sign": {"agree": 3, "disagree": 0}, "on_each_pair's_order": {"agree": 3, "disagree": 0}, "mean_difference": 0.0933, "mean_absolute_difference_as_percent_of_the_mean_size": 1.9, "mean_absolute_difference_in_changes_between_members_as_percent_of_their_mean_size": 46.6}, "B2GP-PLYP-D3(BJ) against ωB97M-V": {"on_each_member's_sign": {"agree": 3, "disagree": 0}, "on_each_pair's_order": {"agree": 3, "disagree": 0}, "mean_difference": 0.437, "mean_absolute_difference_as_percent_of_the_mean_size": 3.9, "mean_absolute_difference_in_changes_between_members_as_percent_of_their_mean_size": 40.7}}}, {"quantity": "the threshold at 0 K of dissociative attachment, with the electron on what remains, in eV", "methods_and_checks": ["A threshold is the least energy that an electron has to bring for the parts at rest, with no barrier or resonance calculated, and a negative one means that the step gives out energy. Single points in PySCF, in a triple-zeta basis with diffuse functions (quadruple zeta for CCSD(T)), on ωB97X-D3(BJ) structures, with a shared spin–orbit shift and, unless the value is vertical, zero-point energy. A member may never have been made. Each ion has the lowest form that any start reached. Other isomers weren't searched for, and may lie lower. Thresholds of attachment aren't checked against measurements."], "members": [{"member": "e⁻ + Ir(Me-amd)(cod) → Ir(cod)⁻ + Me-amd (L = cod, 1,5-cyclooctadiene)", "ωB97M-V": 4.45, "PBE0-D3(BJ)": 4.3, "r²SCAN-D4": 4.12, "B2GP-PLYP-D3(BJ)": 4.65}, {"member": "e⁻ + Ir(Me-amd)(C2H4) → Ir(C2H4)⁻ + Me-amd (L = C2H4, ethylene)", "note": "The triplet of Ir(C2H4)⁻ lies too close to its singlet to be sure of its spin. In ωB97M-V, Ir(C2H4)⁻ is a mixture of spins (⟨S²⟩ is 0.20, against 0.00 for a pure singlet), and no energy is corrected for that.", "ωB97M-V": 3.11, "PBE0-D3(BJ)": 2.95, "r²SCAN-D4": 2.81, "B2GP-PLYP-D3(BJ)": 3.36}, {"member": "e⁻ + Ir(Me-amd)(CO) → Ir(CO)⁻ + Me-amd (L = CO, carbonyl)", "ωB97M-V": 2.55, "PBE0-D3(BJ)": 2.32, "r²SCAN-D4": 2.21, "B2GP-PLYP-D3(BJ)": 2.29}], "agreement": {"margin": 0.05, "all methods": {"on_each_member's_sign": {"agree": 3, "disagree": 0}, "on_each_pair's_order": {"agree": 3, "disagree": 0}}, "PBE0-D3(BJ) against ωB97M-V": {"on_each_member's_sign": {"agree": 3, "disagree": 0}, "on_each_pair's_order": {"agree": 3, "disagree": 0}, "mean_difference": -0.18, "mean_absolute_difference_as_percent_of_the_mean_size": 5.3, "mean_absolute_difference_in_changes_between_members_as_percent_of_their_mean_size": 4.2}, "r²SCAN-D4 against ωB97M-V": {"on_each_member's_sign": {"agree": 3, "disagree": 0}, "on_each_pair's_order": {"agree": 3, "disagree": 0}, "mean_difference": -0.323, "mean_absolute_difference_as_percent_of_the_mean_size": 9.6, "mean_absolute_difference_in_changes_between_members_as_percent_of_their_mean_size": 2.1}, "B2GP-PLYP-D3(BJ) against ωB97M-V": {"on_each_member's_sign": {"agree": 3, "disagree": 0}, "on_each_pair's_order": {"agree": 3, "disagree": 0}, "mean_difference": 0.0633, "mean_absolute_difference_as_percent_of_the_mean_size": 7.0, "mean_absolute_difference_in_changes_between_members_as_percent_of_their_mean_size": 26.8}}}]}